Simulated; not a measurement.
{"step": "CH3N(CH3)CHC* → N(CH3)2* + CHC*", "face": "NiAl(110)", "about": "Part of a network of reactions for the thermal atomic layer deposition of NiAl on itself. The slab was cut from the crystal at rev-vdW-DF2's lattice (a = 2.881 Å), and is 6.2 Å thick, with its lowest 50% of atoms held and Al and Ni outermost. In rev-vdW-DF2 it had the lowest surface energy of 8 endings of 5 low-index faces that aren't polar, each in its smallest cell, at chemical potentials midway between those of the film's equilibria with its two neighbouring solids. In rev-vdW-DF2's tests of this slab with Cl, CO and an adatom, a finer k-mesh than the energies' moved an energy of adsorption by up to 0.02 eV (1.2%), a wider cell (where the site was the same) by 0.01 eV (1.1%), and more held layers by 0.04 eV (2.9%), where the percentages are of those energies' mean size.", "method": "Plane-wave PAW DFT in our DFT code. rev-vdW-DF2 made the structures and vibrations, from starts that learned potentials proposed, and r²SCAN+rVV10, optB88-vdW and RPBE are single points on those structures. optB88-vdW is close kin to rev-vdW-DF2, so their agreement shows little, and RPBE has no dispersion, so it binds large fragments too weakly. A star marks what is adsorbed. Each fragment is alone in its cell on a clean face, where a film that grows is crowded and rough. Energies are electronic, with no zero-point energy unless they say so. The slab is Al32Ni32, with its lowest 32 atoms held, in a cell of 0.94 nm² by 22.5 Å, with a dipole correction. Its k-mesh is 2×2 shifted for structures and 3×3 for energies, which are extrapolated from a Gaussian smearing of 0.2 eV. Each energy had a search for lower electronic states. rev-vdW-DF2's also tested for a magnet, and the other methods have spin only where it found one. Wavenumbers are with the slab held still, so by the reduced mass the stretch of a bond to one of its atoms is too low, by up to about half where that atom is much the lighter. Reactants and products are each at their lowest found, and apart, from runs that aren't among those timed here. Atoms count as bonded within 1.22 times the sum of their covalent radii plus 0.1 Å, and hollows of different stacking aren't told apart.", "search": "The learned potential PET-MAD began 18 scans and 40 guesses with the bonds half made, and refined the lowest, which it also tried at 24 other places. Another learned potential climbed from 32 copies of the lowest tops. DFT tried 3 of the lowest paths, and a lower one may exist. Moves between sites and conformers are taken to be faster than the step. One calculator jumped between all these structures, which is the likely cause of any warning on its trajectory's energy.", "known_errors": ["Against 15 barriers of small molecules on Ru, Rh, Ir and NiAl, derived from measurements (three are those of functionals that match molecular beams, one of them RPBE), the mean absolute error was 0.41 eV (46% of the mean size) in rev-vdW-DF2, 0.50 (55%) in r²SCAN+rVV10, 0.35 (39%) in optB88-vdW and 0.16 (18%) in RPBE. On average rev-vdW-DF2 put the 7 from the gas 0.56 eV (77%) too low, the 5 splittings on the surface 0.29 eV (31%) too low and the 3 recombinations 0.28 eV (22%) too high. In rev-vdW-DF2, 29 differences between them of over 0.2 eV (0.87 on average) were 58% off, and 86% had the right sign. So rev-vdW-DF2 missed our pass mark (0.2 eV and 25%, with differences under 50% off and 85% right in sign). RPBE met it. Trends between faces are barely tested. No measured case had a halogen, a precursor or a large ligand, or was on Mo or a silicide.", "A random 162 steps were searched again on PET-MAD alone, about three times as hard and from another seed. In rev-vdW-DF2 its top was over 0.1 eV lower (about 14% of a typical barrier) in 24, and that much higher in 11. Only 10 of the lower ones were converged saddles that lead to the products, and those were at most 0.5 eV lower.", "As a test of the program alone, VASP made r²SCAN+rVV10 single points on the same structures for 1099 steps of smaller fragments without spin. Its barriers differed from our DFT code's by a mean 0.004 eV (0.6% of their mean size), and by at most 0.03."], "outcome": "The top is a saddle that was converged on DFT's forces, with a negative curvature along its mode. DFT relaxations from its two sides gave the structures before and after it. Those could stop at 0.05 eV/Å, so either may be a shelf and no true minimum.", "top_above_the_reactants_eV": {"rev-vdW-DF2": 1.19, "r²SCAN+rVV10": 1.23, "optB88-vdW": 1.12, "RPBE": 1.11, "range": "0.12 eV, 10% of their mean size (0.11 eV without RPBE)"}, "reaction_energy_eV": {"rev-vdW-DF2": 0.55, "r²SCAN+rVV10": 0.52, "optB88-vdW": 0.46, "RPBE": 0.6, "range": "0.14 eV, 26% of their mean size (0.09 eV without RPBE)", "signs": "agree"}, "rates": {"about": "By transition-state theory, at kT/h over the highest in free energy of the top and the two sides, with no tunnelling, diffusion or count of equivalent paths. Where two fragments meet, a constant is per site, and is to be multiplied by both coverages. The adsorbate's atoms vibrate harmonically on a rigid slab, with imaginary modes and those under 50 cm⁻¹ raised to that, which understates the entropy of what is loosely bound.", "°C": [200, 300, 400], "forward": {"rev-vdW-DF2_zero_point_change_to_the_top_eV": -0.14, "rev-vdW-DF2_prefactor_over_the_top_at_300_°C_per_s": "6.2e+13", "log10_rate_constant_per_s": {"rev-vdW-DF2": [2.5, 4.6, 6.0], "r²SCAN+rVV10": [2.1, 4.3, 5.8], "optB88-vdW": [3.3, 5.2, 6.6], "RPBE": [3.3, 5.2, 6.6], "range": [1.2, 0.9, 0.8], "range_without_RPBE": [1.2, 0.9, 0.8]}}, "backward": {"rev-vdW-DF2_zero_point_change_to_the_top_eV": -0.02, "rev-vdW-DF2_prefactor_over_the_top_at_300_°C_per_s": "1.3e+13", "log10_rate_constant_per_s": {"rev-vdW-DF2": [6.5, 7.7, 8.5], "r²SCAN+rVV10": [5.8, 7.1, 8.1], "optB88-vdW": [6.3, 7.5, 8.4], "RPBE": [7.9, 8.8, 9.5], "range": [2.1, 1.7, 1.4], "range_without_RPBE": [0.7, 0.6, 0.4]}}}, "in_rev-vdW-DF2": {"apart": {"CH3N(CH3)CHC*": "C to 1 Al and 2 Ni; C to 1 Ni; N to 1 Al", "N(CH3)2*": "N to 2 Al", "CHC*": "C to 1 Al and 2 Ni (×2)"}, "along_the_path": {"before": {"eV_against_the_top_on_the_structures_mesh": -1.18, "parting_C2–N4_Å": 1.48, "bonded": "C to 1 Al and 2 Ni; C to 1 Ni; N to 1 Al"}, "top": {"eV_against_the_top_on_the_structures_mesh": 0.0, "parting_C2–N4_Å": 2.55, "bonded": "C to 2 Al and 2 Ni; C to 1 Al and 1 Ni; N to 1 Al"}, "after": {"eV_against_the_top_on_the_structures_mesh": -0.5, "parting_C2–N4_Å": 4.12, "bonded": "C to 2 Al and 2 Ni; C to 1 Al and 1 Ni; N to 1 Al and 1 Ni"}}, "at_the_top": {"bonds_to_the_slab_Å": {"C1–Ni(s)": [1.9, 2.11], "C1–Al(s)": [2.05, 2.5], "C2–Ni(s)": [1.95], "C2–Al(s)": [2.55], "N4–Al(s)": [1.89]}, "own_bonds_Å": {"C1–C2": 1.31, "N4–C5": 1.45, "N4–C9": 1.45}, "bader_charge_e": -1.7, "bader_charges_e": {"C1": -0.87, "C2": -0.31, "N4": -1.27, "C5": 0.33, "C9": 0.33}, "work_function_eV": {"clean": 4.89, "with_it": 4.25}, "d_band_centre_of_the_bonded_atoms_when_clean_eV": -1.53, "largest_move_of_a_slab_atom_Å": 0.33, "wavenumbers_cm-1": "93i 82 100 126 136 229 240 265 286 298 340 397 417 489 682 774 933 1034 1061 1103 1144 1216 1381 1397 1403 1424 1431 1450 1502 2840 2857 2880 2893 2926 2976 3160", "structure_Å": "C1 0.00 0.00 1.02; C2 -0.19 -1.09 1.72; H3 -0.32 -1.47 2.73; N4 2.28 -1.56 2.17; C5 2.50 -0.42 3.05; H6 1.92 -0.52 3.98; H7 2.20 0.51 2.55; H8 3.57 -0.34 3.33; C9 2.55 -2.80 2.87; H10 1.87 -2.92 3.74; H11 2.40 -3.67 2.20; H12 3.59 -2.85 3.25; Al(s) -1.50 0.96 -0.01; Al(s) 1.92 -1.44 0.33; Ni(s) 1.15 1.02 -0.10; Ni(s) -0.76 -1.65 -0.06"}}, "run_times": ["a search for a fragment's poses with the learned potential PET-MAD (76 atoms): 421 s on 16 vCPUs (AMD EPYC).", "a search for a step's saddles with the learned potential PET-MAD (76 atoms): 1,060 s on 16 vCPUs (AMD EPYC).", "rev-vdW-DF2 search for a saddle and its ends in our DFT code, with the learned potential PET-MAD choosing the steps, 2 runs (76 atoms): 246 to 361 s each on 16 vCPUs (AMD EPYC).", "rev-vdW-DF2 relaxation of a slab in our DFT code (64 atoms): 23 s on 16 vCPUs (AMD EPYC).", "rev-vdW-DF2 single point on a slab in our DFT code, with a search for lower electronic states, 3 runs (64 to 76 atoms): 11 to 150 s each on 16 vCPUs (AMD EPYC).", "r²SCAN+rVV10 single point on a slab in our DFT code, with a search for lower electronic states, 2 runs (64 to 76 atoms): 71 to 129 s each on 16 vCPUs (AMD EPYC).", "optB88-vdW single point on a slab in our DFT code, with a search for lower electronic states, 2 runs (64 to 76 atoms): 18 to 66 s each on 16 vCPUs (AMD EPYC).", "RPBE single point on a slab in our DFT code, with a search for lower electronic states, 2 runs (64 to 76 atoms): 17 to 59 s each on 16 vCPUs (AMD EPYC, Intel Xeon).", "searches for saddles and their ends with a learned potential, and not DFT (76 atoms): 42 s on one shared H100.", "rev-vdW-DF2 force constants of an adsorbate by finite differences in our DFT code, 2 runs (76 atoms): 361 to 545 s each on 16 vCPUs (AMD EPYC)."]}